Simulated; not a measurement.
{"material": "amorphous Si₄₉Y₃₀Al₂₁ oxynitride with 32% N", "nominal_atomic_percent": {"Al": 8.39, "N": 19.22, "O": 40.85, "Si": 19.57, "Y": 11.98}, "how_its_cells_were_made": "The learned potential PET-MAD-S 1.6 cooled 6 melts of about 100 atoms (starting temperature 3600 to 4500 K) at 80 to 98 K/ps, with its pressure corrected to DFT's, to 45% of their starting temperature, and then to 300 K in a few ps. VASP, in r²SCAN+rVV10 without spin, then relaxed each glass's atoms and volume at 0 K. Springs kept the hot anions from pairing. So fast a quench leaves more disorder than a real glass has, and the composition may really crystallise or unmix.", "cells": 6, "density": {"method": "The volume that VASP's r²SCAN+rVV10 gave after the learned potential's quench.", "known_error": "It was 4% from the measured density (root mean square) in 45 oxide glasses and dense films.", "g_per_cm3": 3.66}, "thermal_conductivity": {"method": "Calculated by the harmonic theory of Allen and Feldman, in r²SCAN+rVV10 without spin, by our plane-wave PAW DFT code. That relaxed each cell's atoms again at its volume, to 0.003 eV/Å, and found its force constants by perturbation theory, at 500 eV and Γ. They were interpolated to 4×4×4 wavevectors, with the long-ranged forces of the Born charges. A mode's diffusivity sums its couplings to the others by the heat flux, and we gave that sum's delta function a Gaussian's standard deviation of 1.4 to 1.5 meV, which is four spacings of the lower half of the modes. The modes have Bose–Einstein statistics, and the structure is frozen at every temperature. Anharmonicity, the long free paths of sound waves, any electrons' heat and a film's interfaces are left out.", "known_error": "It usually reads low, and it failed its check on films. For about 55 bulk oxide glasses at room temperature, it gave a median 0.8 of the measured value, and 0.65 to 1.1 for eight in ten. About a quarter of those were measured as diffusivities, which we multiplied by our own heat capacities. For 19 oxide and nitride films the median was 0.8 too, but that range was 0.5 to 1.6, and it predicted the changes between one laboratory's films no better than assuming none. In–Zn and In–Ga–Zn oxides read 0.45 to 0.75, and no oxide of Hf or Zr could be checked. Other temperatures are nearly unchecked, and the cold values can be much lower still, as Si₃N₄'s was at 100 K.", "numerical_tests": "In tests on three to fourteen oxide cells each, other k-points, a higher cutoff or HSE06 moved the value at 300 K by under 2%. Twice the atoms moved Al₂O₃'s by 2%, and SiO₂'s by −1 ± 8%. VASP's force constants, with our own sum, agreed within 3% in two cells.", "at_300_k_w_per_m_k": 0.862, "its_standard_error_over_the_cells": 0.01, "by_cell_at_300_k_w_per_m_k": {"1": 0.877, "2": 0.848, "3": 0.898, "4": 0.872, "5": 0.827, "6": 0.85}, "thermal_diffusivity_at_300_k_mm2_per_s": 0.404, "by_temperature_w_per_m_k": {"100 K": 0.394, "150 K": 0.569, "200 K": 0.698, "250 K": 0.792, "300 K": 0.862, "400 K": 0.956, "500 K": 1.01, "600 K": 1.05}}, "minimum_thermal_conductivity": {"method": "Cahill and Pohl's formula, for comparison, with the speeds of sound from Voigt's averages of VASP's r²SCAN+rVV10 elastic constants. For those a learned potential proposed how the ions follow a strain.", "known_error": "For about 75 oxides and nitrides, the value at 300 K was a median 1.0 times the measured one, and 0.7 to 1.6 for eight in ten. Such cells' Young's moduli average about a fifth under the measured ones, so the speeds are probably a tenth low.", "longitudinal_and_transverse_speeds_km_per_s": [6.78, 3.68], "at_300_k_w_per_m_k": 1.2, "at_high_temperature_w_per_m_k": 1.5}, "thermodynamics": {"method": "Our harmonic sums over the same r²SCAN+rVV10 modes of our DFT code, at constant volume.", "known_error": "They weren't checked against measurements. They leave out anharmonicity, expansion, the glass transition and the configurational entropy.", "heat_capacity_j_per_g_k": {"100 K": 0.203, "150 K": 0.325, "200 K": 0.429, "250 K": 0.515, "300 K": 0.584, "400 K": 0.682, "500 K": 0.744, "600 K": 0.785}, "vibrational_entropy_at_300_k_j_per_k_and_mole_of_atoms": 14.9, "zero_point_energy_mev_per_atom": 90.9}, "vibrations": {"method": "Our sums over the same harmonic r²SCAN+rVV10 modes and Allen–Feldman diffusivities of our DFT code, with the cells pooled. A participation ratio is 1 where all atoms share a mode's energy equally.", "known_error": "They weren't checked against measurements. In four cells of various glasses, VASP's wavenumbers agreed within about 5 cm⁻¹ (root mean square). So small a cell describes the lowest band poorly, and overstates a localised mode's participation ratio.", "columns": ["per cent of the modes", "their mean diffusivity in mm²/s", "per cent of the conductivity at 300 K", "their mean participation ratio at Γ", "per cent of the infrared intensity at Γ, by the Born charges of every cell"], "by_wavenumber_per_cm": {"0 to 100": [4.8, 0.784, 14.4, 0.18, 0.7], "100 to 200": [13.9, 0.52, 26.5, 0.31, 3.2], "200 to 300": [13.5, 0.437, 20.1, 0.44, 5.1], "300 to 400": [13.5, 0.374, 15.3, 0.44, 6.6], "400 to 500": [11.9, 0.322, 10.2, 0.41, 10.1], "500 to 600": [9.4, 0.286, 6.0, 0.35, 9.9], "600 to 700": [7.0, 0.216, 2.8, 0.25, 9.3], "700 to 800": [6.8, 0.17, 1.7, 0.21, 12.3], "800 to 900": [6.9, 0.165, 1.3, 0.17, 15.5], "900 to 1000": [6.7, 0.207, 1.2, 0.16, 15.7], "1000 to 1100": [4.3, 0.216, 0.6, 0.1, 8.6], "1100 to 1200": [1.1, 0.092, 0.0, 0.03, 2.1], "1200 to 1300": [0.3, 0.034, 0.0, 0.02, 0.7]}}, "dielectric_response": {"method": "Perturbation theory in r²SCAN+rVV10 by our DFT code, on a shifted 2×2×2 mesh, with the ions' part from the harmonic modes at Γ. One soft mode can dominate that part in a cell, so these are medians over every cell.", "known_error": "These weren't themselves checked against measurements. In 356 oxide cells both constants were a median 2% above those of a method in VASP, whose static constant erred by about 25% against measured oxides. That one was 1.6 to 1.8 times too high for five of nine films with much La or Zr, and only 0.4 to 0.6 of the four highest measured constants, those of Nb₂O₅, SrTa₂O₆, LaLuO₃ and a bismuth borate.", "electronic_dielectric_constant": 3.45, "static_dielectric_constant": 10.7, "mean_born_charges_e": {"Al": 2.73, "N": -2.37, "O": -2.04, "Si": 3.16, "Y": 3.67}}, "run_times": ["r²SCAN+rVV10 relaxation, perturbation theory with a field and Allen–Feldman sums in our DFT code, 6 runs (98 to 103 atoms): 367 to 464 s each on 16 vCPUs (AMD EPYC)."]}